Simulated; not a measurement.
{"formula": "KThO(AsO4)", "space_group": "C2/c", "property": "orbital make-up of the electronic states", "method": {"name": "r²SCAN, with Löwdin's projections of the states", "program": "our DFT code", "known_error": "In our tests on 61 crystals, our DFT code and VASP agreed within 0.05 eV on a centre and 1 point on a share nine times in ten, but another choice of orbitals often changes a share by 10 to 60% of itself, and typically moves a centre by 0.1 eV, or by 0.3 for an early metal's d and 0.7 for a metal's p."}, "notes": ["Our DFT code projects the states on free atoms' orbitals, made orthogonal by Löwdin's method, and our own script averages over energy, so counts and shares are approximate.", "A shell's centre is the mean energy of the middle 80% of its filled states, over all its element's atoms, and its marks are the means around their 10% and 90% points. Its count includes its share of the bonds, so a formally empty shell has one too.", "What a shell has below the lowest energy that is counted, as in the 2s bands of N, O and F, is left out, so its count can be short.", "Energies are from the valence-band top, and states are counted down to −12 eV, or −17 for K 3p and As 4s. A shell may have gaps between its marks, so its centre is a mean and needn't be a level. Weight in a distant band can pull a mark far out, and the centre too.", "The shares of the highest filled and the lowest empty state are means over any states that are degenerate with them. Those within 0.3 eV can differ, since a flatter band nearby can outweigh that state.", "In reality the 5f states of Th are much changed by spin–orbit coupling and by correlation, which are left out, so their figures are only a rough guide.", "The d shell of Th is wide enough to take in part of the neighbours' states, so its weight in the filled states can be too high.", "The f shell of Th is empty in the free atom, so its count is mixed in from other states, and its weight in the filled states depends much on the projection.", "These states are calculated without spin–orbit coupling, which would split Th 5f and Th 6d.", "The remaining notes are on the crystal's structure and ground state.", "The gap in r²SCAN is typically 20 to 30% too narrow, by our tests.", "With spin–orbit coupling a gap in r²SCAN is usually too narrow, so it needn't be nearer the real one than the gap without."], "caution": "Some of these results are doubtful; see the notes after them.", "structure": {"cell": {"a": 7.528, "b": 9.937, "c": 8.167, "beta": 114.1}, "sites": [["K", "4e", 0, 0.3341, 0.25], ["Th", "4a", 0, 0, 0], ["As", "4e", 0, 0.6813, 0.25], ["O", "4e", 0, 0.075, 0.25], ["O", "8f", 0.0919, 0.2196, 0.6339], ["O", "8f", 0.173, 0.4206, 0.8949]], "relaxed_in": "r²SCAN", "starting_structure": "a calculated one from the Alexandria database"}, "values": {"filled_shells": {"K 3p": {"electrons_per_atom": 6.0, "centre_eV": -11.99, "lower_mark_eV": -12.1, "upper_mark_eV": -11.8}, "Th 6d": {"electrons_per_atom": 1.4, "centre_eV": -3.08, "lower_mark_eV": -6.1, "upper_mark_eV": -1.6}, "Th 5f": {"electrons_per_atom": 0.7, "centre_eV": -1.77, "lower_mark_eV": -4.4, "upper_mark_eV": -0.3}, "As 4s": {"electrons_per_atom": 0.5, "centre_eV": -8.65, "lower_mark_eV": -11.2, "upper_mark_eV": -8.3}, "As 4p": {"electrons_per_atom": 1.2, "centre_eV": -5.15, "lower_mark_eV": -5.6, "upper_mark_eV": -4.0}, "O 2p": {"electrons_per_atom": 4.9, "centre_eV": -2.56, "lower_mark_eV": -5.5, "upper_mark_eV": -1.2}}, "shares_within_0.3_eV_of_the_valence_band_top_percent": {"O 2p": 69, "Th 5f": 18, "Th 6d": 1, "the rest": 12}, "shares_within_0.3_eV_of_the_conduction_band_bottom_percent": {"As 4s": 14, "O 2p": 12, "Th 6d": 11, "Th 5f": 1, "the rest": 62}, "shares_of_the_highest_filled_state_percent": {"O 2p": 68, "Th 5f": 19, "the rest": 12}, "shares_of_the_lowest_empty_state_percent": {"As 4s": 12, "Th 6d": 11, "O 2p": 10, "the rest": 66}}, "ground_state": {"method": "r²SCAN", "program": "our DFT code", "energy_above_hull_meV_per_atom": 88, "magnetic_order": "none"}, "notes_on_the_results": {"notes": ["The highest energy at which K 3p holds most of the states is −11.61 eV, with no empty range between that and the next filled states.", "The rest of the states lies in shells that aren't named, such as most elements' outer s, or in no orbital, as between the atoms. At the conduction-band bottom it is so large that the named shells are a poor description. Most metals' empty p shells aren't projected on, so their neighbours' counts and shares take in part of that weight."]}, "run_times": {"this_property": ["Our DFT code, r²SCAN single point with density of states (16 atoms, 100 k-points, 800-point k-mesh for the density of states): 34 s on 16 vCPUs (Intel Xeon)."]}}